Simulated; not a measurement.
{"series": "The Nb–Te system: Hall coefficients", "what_changes": "the structure, and the share of Te where the formulas differ", "about": "These values are gathered from the members' own records, and the series may have further members that aren't given here. A pair of members is compared in the methods that have both. The methods disagree on it if two put it in opposite orders, each by more than any stated margin, and it's otherwise too close to tell if one is within that margin. Signs are counted likewise. A percentage is null where the mean size is within the margin. Agreement between methods doesn't show that they're right.", "quantities": [{"quantity": "the mean weak-field Hall coefficient at 295 K, for equal mean free paths, in 1e-10 m³/C", "methods_and_checks": ["Plane-wave PAW DFT, on perfect crystals at zero pressure, some of which may really be disordered, or stable only at another pressure or temperature. The main method is r²SCAN. Every method takes the main one's 0 K lattice. The transport is semiclassical, and the scattering isn't calculated: all states are assumed to have equal paths. The mean is a third of the Hall tensor's trace, and is negative for electrons. Our Hall coefficients missed their lab check, which was fixed beforehand for equal paths. In 15 nonmagnetic compounds at room temperature, two of them silicides and none an aluminide, the main method's differed from the measured ones by a median 59%, with one sign wrong, and 5 of 14 elements' signs were wrong too. For equal times the compounds' differed by 57%, with no sign wrong. With the phonons' own scattering they differed by 39%, with no sign wrong, in the 14 that gave a value. Most of the measurements are of films or were read off figures, and three doubtful ones were left out. Other studies of three of our worst misses, which we looked for only afterwards, differ from those used by up to tenfold and lie nearer to ours, so these figures may overstate our errors up to twofold."], "members": [{"member": "Nb3Te (Pm-3n)", "note": "In HSE06 the program warned of a possible lower state, with a gap or unpaired spins, though true metals can get that warning too. None was searched for.", "r²SCAN": -2.92, "PBEsol": -2.67, "LAK": -3.13, "HSE06": -3.17, "r²SCAN with spin–orbit coupling": -2.87}, {"member": "Nb5Te4 (I4/m)", "note": "In HSE06 the program warned of a possible lower state, with a gap or unpaired spins, though true metals can get that warning too. None was searched for. The mean Hall coefficient's sign depends on the scattering: r²SCAN's for equal paths is the opposite of that for equal times, and so may be wrong. In r²SCAN its bands' parts of the mean Hall coefficient for equal paths nearly cancel, so unequal scattering could change even its sign. In r²SCAN with spin–orbit coupling the Hall tensor's terms change sharply with energy, which our row of energies may not resolve, so at 295 K it may be 10% off or more.", "r²SCAN": 0.592, "PBEsol": 0.793, "LAK": 0.088, "HSE06": 0.242, "r²SCAN with spin–orbit coupling": 0.535}, {"member": "Nb3Te4 (P6_3/m)", "note": "Dispersion may matter to its structure, and was left out, so any weakly bound layers or chains may lie too far apart. In HSE06 the program warned of a possible lower state, with a gap or unpaired spins, though true metals can get that warning too. None was searched for. For a field along at least one axis, the Hall coefficient's sign depends on the scattering. In r²SCAN its ρλ differs 23-fold between directions, so a polycrystal's Hall coefficient can lie far from this mean. In r²SCAN, LAK, HSE06 and r²SCAN with spin–orbit coupling it conducts so poorly in some direction that the Hall components with the current or the Hall voltage along it, and so their mean, may be numerically unsure.", "r²SCAN": 49.7, "PBEsol": 36.8, "LAK": 10.3, "HSE06": -71.6, "r²SCAN with spin–orbit coupling": 46.8}, {"member": "Nb2Te3 (C2/m)", "note": "Dispersion may matter to its structure, and was left out, so any weakly bound layers or chains may lie too far apart. The mean Hall coefficient's sign depends on the scattering: r²SCAN's for equal paths is the opposite of that for equal times, and so may be wrong. In r²SCAN its bands' parts of the mean Hall coefficient for equal paths nearly cancel, so unequal scattering could change even its sign. In r²SCAN its ρλ differs 4.5-fold between directions, so a polycrystal's Hall coefficient can lie far from this mean.", "r²SCAN": 4.71, "PBEsol": 4.3, "LAK": 2.76, "HSE06": -6.02, "r²SCAN with spin–orbit coupling": 6.17}, {"member": "NbTe2 (C2/m)", "note": "Dispersion may matter to its structure, and was left out, so any weakly bound layers or chains may lie too far apart. In HSE06 the program warned of a possible lower state, with a gap or unpaired spins, though true metals can get that warning too. None was searched for. In r²SCAN its bands' parts of the mean Hall coefficient for equal paths nearly cancel, so unequal scattering could change even its sign. In r²SCAN its ρλ differs 4.8-fold between directions, so a polycrystal's Hall coefficient can lie far from this mean.", "r²SCAN": 0.59, "PBEsol": 0.24, "LAK": 0.729, "HSE06": 1.21, "r²SCAN with spin–orbit coupling": 5.26}, {"member": "NbTe4 (P4/mcc)", "note": "Dispersion may matter to its structure, and was left out, so any weakly bound layers or chains may lie too far apart. In r²SCAN its ρλ differs 3.3-fold between directions, so a polycrystal's Hall coefficient can lie far from this mean.", "r²SCAN": -15.6, "PBEsol": -16.6, "LAK": -15.2, "HSE06": -15.7, "r²SCAN with spin–orbit coupling": -17.3}], "agreement": {"margin": 0.05, "all methods": {"on_each_member's_sign": {"agree": 4, "disagree": 2}, "on_each_pair's_order": {"agree": 6, "disagree": 9}}, "PBEsol against r²SCAN": {"on_each_member's_sign": {"agree": 6, "disagree": 0}, "on_each_pair's_order": {"agree": 14, "disagree": 0, "too_close_to_tell": 1}, "mean_difference": -2.37, "mean_absolute_difference_as_percent_of_the_mean_size": 20.4, "mean_absolute_difference_in_changes_between_members_as_percent_of_their_mean_size": 19.9}, "LAK against r²SCAN": {"on_each_member's_sign": {"agree": 6, "disagree": 0}, "on_each_pair's_order": {"agree": 14, "disagree": 0, "too_close_to_tell": 1}, "mean_difference": -6.92, "mean_absolute_difference_as_percent_of_the_mean_size": 57.5, "mean_absolute_difference_in_changes_between_members_as_percent_of_their_mean_size": 58.8}, "HSE06 against r²SCAN": {"on_each_member's_sign": {"agree": 4, "disagree": 2}, "on_each_pair's_order": {"agree": 6, "disagree": 8, "too_close_to_tell": 1}, "mean_difference": -22.0, "mean_absolute_difference_as_percent_of_the_mean_size": 179.9, "mean_absolute_difference_in_changes_between_members_as_percent_of_their_mean_size": 183.6}, "r²SCAN with spin–orbit coupling against r²SCAN": {"on_each_member's_sign": {"agree": 6, "disagree": 0}, "on_each_pair's_order": {"agree": 14, "disagree": 0, "too_close_to_tell": 1}, "mean_difference": 0.254, "mean_absolute_difference_as_percent_of_the_mean_size": 14.6, "mean_absolute_difference_in_changes_between_members_as_percent_of_their_mean_size": 13.6}}}, {"quantity": "the mean weak-field Hall coefficient at 295 K, for equal relaxation times, in 1e-10 m³/C", "methods_and_checks": ["Plane-wave PAW DFT, on perfect crystals at zero pressure, some of which may really be disordered, or stable only at another pressure or temperature. The main method is r²SCAN. Every method takes the main one's 0 K lattice. The transport is semiclassical, and the scattering isn't calculated: all states are assumed to have equal times. The mean is a third of the Hall tensor's trace, and is negative for electrons. Our Hall coefficients missed their lab check, which was fixed beforehand for equal paths. In 15 nonmagnetic compounds at room temperature, two of them silicides and none an aluminide, the main method's differed from the measured ones by a median 59%, with one sign wrong, and 5 of 14 elements' signs were wrong too. For equal times the compounds' differed by 57%, with no sign wrong. With the phonons' own scattering they differed by 39%, with no sign wrong, in the 14 that gave a value. Most of the measurements are of films or were read off figures, and three doubtful ones were left out. Other studies of three of our worst misses, which we looked for only afterwards, differ from those used by up to tenfold and lie nearer to ours, so these figures may overstate our errors up to twofold."], "members": [{"member": "Nb3Te (Pm-3n)", "note": "In HSE06 the program warned of a possible lower state, with a gap or unpaired spins, though true metals can get that warning too. None was searched for.", "r²SCAN": -3.81, "PBEsol": -3.39, "LAK": -3.85, "HSE06": -3.86, "r²SCAN with spin–orbit coupling": -3.53}, {"member": "Nb5Te4 (I4/m)", "note": "In HSE06 the program warned of a possible lower state, with a gap or unpaired spins, though true metals can get that warning too. None was searched for. The mean Hall coefficient's sign depends on the scattering: r²SCAN's for equal paths is the opposite of that for equal times, and so may be wrong. In r²SCAN its bands' parts of the mean Hall coefficient for equal paths nearly cancel, so unequal scattering could change even its sign. In r²SCAN with spin–orbit coupling the Hall tensor's terms change sharply with energy, which our row of energies may not resolve, so at 295 K it may be 10% off or more.", "r²SCAN": -2.95, "PBEsol": -3.36, "LAK": -3.02, "HSE06": -2.62, "r²SCAN with spin–orbit coupling": -2.52}, {"member": "Nb3Te4 (P6_3/m)", "note": "Dispersion may matter to its structure, and was left out, so any weakly bound layers or chains may lie too far apart. In HSE06 the program warned of a possible lower state, with a gap or unpaired spins, though true metals can get that warning too. None was searched for. For a field along at least one axis, the Hall coefficient's sign depends on the scattering. In r²SCAN its ρλ differs 23-fold between directions, so a polycrystal's Hall coefficient can lie far from this mean. In r²SCAN, LAK, HSE06 and r²SCAN with spin–orbit coupling it conducts so poorly in some direction that the Hall components with the current or the Hall voltage along it, and so their mean, may be numerically unsure.", "r²SCAN": 30.2, "PBEsol": 26.5, "LAK": -4.56, "HSE06": -38.6, "r²SCAN with spin–orbit coupling": 35.2}, {"member": "Nb2Te3 (C2/m)", "note": "Dispersion may matter to its structure, and was left out, so any weakly bound layers or chains may lie too far apart. The mean Hall coefficient's sign depends on the scattering: r²SCAN's for equal paths is the opposite of that for equal times, and so may be wrong. In r²SCAN its bands' parts of the mean Hall coefficient for equal paths nearly cancel, so unequal scattering could change even its sign. In r²SCAN its ρλ differs 4.5-fold between directions, so a polycrystal's Hall coefficient can lie far from this mean.", "r²SCAN": -0.939, "PBEsol": 0.151, "LAK": -6.44, "HSE06": -15.3, "r²SCAN with spin–orbit coupling": -20.1}, {"member": "NbTe2 (C2/m)", "note": "Dispersion may matter to its structure, and was left out, so any weakly bound layers or chains may lie too far apart. In HSE06 the program warned of a possible lower state, with a gap or unpaired spins, though true metals can get that warning too. None was searched for. In r²SCAN its bands' parts of the mean Hall coefficient for equal paths nearly cancel, so unequal scattering could change even its sign. In r²SCAN its ρλ differs 4.8-fold between directions, so a polycrystal's Hall coefficient can lie far from this mean.", "r²SCAN": 4.16, "PBEsol": 4.32, "LAK": 4.18, "HSE06": 3.75, "r²SCAN with spin–orbit coupling": 10.4}, {"member": "NbTe4 (P4/mcc)", "note": "Dispersion may matter to its structure, and was left out, so any weakly bound layers or chains may lie too far apart. In r²SCAN its ρλ differs 3.3-fold between directions, so a polycrystal's Hall coefficient can lie far from this mean.", "r²SCAN": -18.9, "PBEsol": -19.6, "LAK": -18.4, "HSE06": -18.8, "r²SCAN with spin–orbit coupling": -19.4}], "agreement": {"margin": 0.05, "all methods": {"on_each_member's_sign": {"agree": 4, "disagree": 2}, "on_each_pair's_order": {"agree": 6, "disagree": 8, "too_close_to_tell": 1}}, "PBEsol against r²SCAN": {"on_each_member's_sign": {"agree": 5, "disagree": 1}, "on_each_pair's_order": {"agree": 14, "disagree": 0, "too_close_to_tell": 1}, "mean_difference": -0.523, "mean_absolute_difference_as_percent_of_the_mean_size": 10.6, "mean_absolute_difference_in_changes_between_members_as_percent_of_their_mean_size": 10.3}, "LAK against r²SCAN": {"on_each_member's_sign": {"agree": 5, "disagree": 1}, "on_each_pair's_order": {"agree": 10, "disagree": 5}, "mean_difference": -6.64, "mean_absolute_difference_as_percent_of_the_mean_size": 67.1, "mean_absolute_difference_in_changes_between_members_as_percent_of_their_mean_size": 71.1}, "HSE06 against r²SCAN": {"on_each_member's_sign": {"agree": 5, "disagree": 1}, "on_each_pair's_order": {"agree": 8, "disagree": 7}, "mean_difference": -13.9, "mean_absolute_difference_as_percent_of_the_mean_size": 137.9, "mean_absolute_difference_in_changes_between_members_as_percent_of_their_mean_size": 143.5}, "r²SCAN with spin–orbit coupling against r²SCAN": {"on_each_member's_sign": {"agree": 6, "disagree": 0}, "on_each_pair's_order": {"agree": 12, "disagree": 3}, "mean_difference": -1.29, "mean_absolute_difference_as_percent_of_the_mean_size": 51.9, "mean_absolute_difference_in_changes_between_members_as_percent_of_their_mean_size": 52.9}}}, {"quantity": "the transverse magnetoresistance at 295 K, in 10 T and for a path of 10 nm, in %", "methods_and_checks": ["Plane-wave PAW DFT, on perfect crystals at zero pressure, some of which may really be disordered, or stable only at another pressure or temperature. The main method is r²SCAN. Every method takes the main one's 0 K lattice. The transport is semiclassical, and the scattering isn't calculated: all states are assumed to have equal paths. It's a mean over three axes at right angles, and has no lab check."], "members": [{"member": "Nb3Te (Pm-3n)", "note": "In HSE06 the program warned of a possible lower state, with a gap or unpaired spins, though true metals can get that warning too. None was searched for.", "r²SCAN": 1.7, "PBEsol": 1.8, "LAK": 1.6, "HSE06": 1.5, "r²SCAN with spin–orbit coupling": 1.5}, {"member": "Nb5Te4 (I4/m)", "note": "In HSE06 the program warned of a possible lower state, with a gap or unpaired spins, though true metals can get that warning too. None was searched for.", "r²SCAN": 1.9, "PBEsol": 2.2, "LAK": 1.7, "HSE06": 1.5, "r²SCAN with spin–orbit coupling": 1.8}, {"member": "Nb3Te4 (P6_3/m)", "note": "Dispersion may matter to its structure, and was left out, so any weakly bound layers or chains may lie too far apart. In HSE06 the program warned of a possible lower state, with a gap or unpaired spins, though true metals can get that warning too. None was searched for.", "r²SCAN": 1.4, "PBEsol": 1.2, "LAK": 2.0, "HSE06": 2.1, "r²SCAN with spin–orbit coupling": 1.3}, {"member": "Nb2Te3 (C2/m)", "note": "Dispersion may matter to its structure, and was left out, so any weakly bound layers or chains may lie too far apart.", "r²SCAN": 3.9, "PBEsol": 3.8, "LAK": 3.9, "HSE06": 3.8, "r²SCAN with spin–orbit coupling": 3.2}, {"member": "NbTe2 (C2/m)", "note": "Dispersion may matter to its structure, and was left out, so any weakly bound layers or chains may lie too far apart. In HSE06 the program warned of a possible lower state, with a gap or unpaired spins, though true metals can get that warning too. None was searched for.", "r²SCAN": 3.4, "PBEsol": 3.6, "LAK": 3.2, "HSE06": 3.1, "r²SCAN with spin–orbit coupling": 2.8}, {"member": "NbTe4 (P4/mcc)", "note": "Dispersion may matter to its structure, and was left out, so any weakly bound layers or chains may lie too far apart.", "r²SCAN": 1.5, "PBEsol": 1.7, "LAK": 1.4, "HSE06": 1.4, "r²SCAN with spin–orbit coupling": 1.2}], "agreement": {"margin": 0.01, "all methods": {"on_each_member's_sign": {"agree": 6, "disagree": 0}, "on_each_pair's_order": {"agree": 11, "disagree": 3, "too_close_to_tell": 1}}, "PBEsol against r²SCAN": {"on_each_member's_sign": {"agree": 6, "disagree": 0}, "on_each_pair's_order": {"agree": 15, "disagree": 0}, "mean_difference": 0.0833, "mean_absolute_difference_as_percent_of_the_mean_size": 8.0, "mean_absolute_difference_in_changes_between_members_as_percent_of_their_mean_size": 19.0}, "LAK against r²SCAN": {"on_each_member's_sign": {"agree": 6, "disagree": 0}, "on_each_pair's_order": {"agree": 12, "disagree": 3}, "mean_difference": 0.0, "mean_absolute_difference_as_percent_of_the_mean_size": 8.7, "mean_absolute_difference_in_changes_between_members_as_percent_of_their_mean_size": 25.0}, "HSE06 against r²SCAN": {"on_each_member's_sign": {"agree": 6, "disagree": 0}, "on_each_pair's_order": {"agree": 11, "disagree": 3, "too_close_to_tell": 1}, "mean_difference": -0.0667, "mean_absolute_difference_as_percent_of_the_mean_size": 13.0, "mean_absolute_difference_in_changes_between_members_as_percent_of_their_mean_size": 33.7}, "r²SCAN with spin–orbit coupling against r²SCAN": {"on_each_member's_sign": {"agree": 6, "disagree": 0}, "on_each_pair's_order": {"agree": 14, "disagree": 1}, "mean_difference": -0.333, "mean_absolute_difference_as_percent_of_the_mean_size": 14.5, "mean_absolute_difference_in_changes_between_members_as_percent_of_their_mean_size": 25.0}}}]}